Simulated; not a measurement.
{"formula": "BaCe2ZnP4", "space_group": "Cmcm", "property": "relaxed structure and formation energy", "method": {"name": "r²SCAN+rVV10", "program": "dft", "known_error": "On compounds with a large volume per atom in our tests, it missed measured formation enthalpies by 0.06 eV per atom and volumes by 1.7% on average. Its competing phases and elements may have used any of our builds. Put on one zero, their energies agreed within 0.13 meV per atom in nine of ten, but about one magnetic run in fifty ended in another state."}, "notes": ["A learned potential took the relaxation's first steps, and DFT finished it. No distortion of lower symmetry was looked for, except any that an order of spins or orbitals brings, so the crystal may be unstable against one.", "The hull is built from a list of measured and predicted phases of these elements, in the same method. Most of those were relaxed by a learned potential and then loosely by DFT, which in a few left the potential's cell as it was.", "A label such as P1 counts that element's sites, in the structure's order.", "The formation energy is relative to bcc Ba, fcc Ce, hcp Zn and black P (measured enthalpies usually start from red P or else from white P, which lies higher).", "Our list of phases has no other structure of this formula, so none was compared.", "r²SCAN leaves the 4f electron of trivalent Ce at the Fermi level, which can make an insulator a metal. A partly filled 4f shell has several states in r²SCAN, and a calculation can end in one that is up to 0.1 eV per atom above the lowest."], "caution": "Some of these results are doubtful; see the notes after them.", "structure": {"cell": {"a": 4.13, "b": 13.932, "c": 13.795}, "sites": [["Ba", "4c", 0, 0.1088, 0.25], ["Ce", "8f", 0, 0.3674, 0.0571], ["Zn", "4c", 0, 0.8414, 0.25], ["P", "4a", 0, 0, 0], ["P", "4c", 0, 0.433, 0.25], ["P", "8f", 0, 0.2599, 0.6125]], "relaxed_in": "r²SCAN+rVV10", "before_relaxation": {"source": "a calculated one from the Alexandria database", "space_group": "Cmcm", "cell": {"a": 4.158, "b": 14.031, "c": 13.821}, "sites": [["Ba", "4c", 0, 0.1098, 0.25], ["Ce", "8f", 0, 0.3679, 0.0568], ["Zn", "4c", 0, 0.843, 0.25], ["P", "4a", 0, 0, 0], ["P", "4c", 0, 0.4345, 0.25], ["P", "8f", 0, 0.2589, 0.6114]]}}, "values": {"formation_energy_eV_per_atom": -1.279, "energy_above_hull_meV_per_atom": 45, "cohesive_energy_eV_per_atom": 4.63, "band_gap_eV": 0.65, "gap_is_direct": false, "least_direct_gap_eV": 0.69, "density_g_per_cm3": 5.08, "volume_Å3_per_atom": 24.81, "magnetic_order": "none", "dimensions_of_bonding": 3, "is_polar": false, "nearest_neighbours_Å": {"Zn–P": 2.36, "Ce–P": 2.78, "Ba–P": 3.2}, "neighbours": {"Ba": "8 P (2 at 3.20, 4 at 3.35 and 2 at 3.77 Å) and 1 Zn at 3.73 Å [1 more P at 4.52 Å]", "Ce": "6 P at 2.78 to 2.88 Å [CeP₆ octahedron, angles 84 to 97°]", "Zn": "4 P (2 at 2.36 and 2 at 2.43 Å) [ZnP₄ tetrahedron, angles 107 to 117°]", "P1": "4 Ce at 2.88 Å and 2 Ba at 3.77 Å", "P2": "2 Zn at 2.43 Å (117° apart), 2 Ce at 2.81 Å and 2 Ba at 3.20 Å", "P3": "1 Zn at 2.36 Å, 3 Ce (1 at 2.78 and 2 at 2.83 Å) and 2 Ba at 3.35 Å"}, "shortest_distances_of_other_pairs_Å": {"Ce–Zn": 3.39}, "lowest_mixture_of_other_formulas": [{"formula": "CeP", "space_group": "Fm-3m", "share_of_atoms": 0.5, "formation_energy_eV_per_atom": -1.735, "structure_is_from": "the Materials Project"}, {"formula": "BaZn2P2", "space_group": "Pnma", "share_of_atoms": 0.312, "formation_energy_eV_per_atom": -0.853, "structure_is_by_analogy": true}, {"formula": "BaP2", "space_group": "P2_1/c", "share_of_atoms": 0.188, "formation_energy_eV_per_atom": -1.016, "structure_is_from": "the Materials Project"}], "energy_above_that_mixture_meV_per_atom": 45}, "notes_on_the_results": {"notes": ["With a gap as narrow as this crystal's, r²SCAN+rVV10 can put the wrong valley lowest, as it does in Ge.", "Through its 8 P, Ba shares faces with 2 Ba, edges with 10 Ce and 3 Zn, and corners with 2 Ba, 4 Ce and 2 Zn. Through its 6 P, Ce shares edges with 5 Ba, 5 Ce and 2 Zn, and corners with 2 Ba, 3 Ce (Ce–P–Ce 142 to 180°) and 1 Zn. Through its 4 P, Zn shares edges with 3 Ba and 4 Ce, and corners with 2 Ba, 2 Ce and 2 Zn (Zn–P–Zn 117°).", "No moments survive from a start with parallel spins.", "The band gap is indirect, from a point near k = (0.19, 0, 0) to the zone-boundary point k = (0, 1, 0). The least direct gap lies at a point near k = (0, 1, 0.24). Here k is in the reciprocal axes of the conventional cell.", "At its size, the gap in r²SCAN+rVV10 is typically 20 to 40% too narrow, by our tests, and can be under half the real one.", "Its Ce comes out tetravalent, with no moment, which is doubtful in a compound without N, O, F or Cl: in our tests Ce was trivalent in all 30 such compounds that had a gap and a measured structure, though most of their formulas ask for that. So the real crystal, if it exists, may have moments on Ce, and then a narrower gap or none, whatever the method's usual error."]}, "run_times": {"relaxation_and_ground_state": ["The learned potential PET-MAD, first guess at the structure, which DFT may not use (16 atoms): 8 s on 4 vCPUs (AMD EPYC).", "r²SCAN+rVV10 single point, 2 runs (16 atoms): 26 s (96 k-points) and 39 s (24 k-points, spin-polarised) on 4 vCPUs (Intel Xeon).", "r²SCAN+rVV10 relaxation (16 atoms, 81 k-points, 5 steps): 23 s on 16 vCPUs (Intel Xeon).", "r²SCAN+rVV10 single point with band energies, 3 runs (16 atoms, 80 k-points): from 12 s (bands at 19 k-points) to 22 s (bands at 85 k-points) on 16 vCPUs (Intel Xeon), summing to 46 s.", "Together these used 23 vCPU-minutes."]}}